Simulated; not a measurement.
{"formula": "CaAg2IrF8", "space_group": "P2/m", "property": "magnetic ordering temperature, exchange couplings and magnons", "method": {"name": "r²SCAN linear response, with a classical Monte Carlo", "program": "The DFT code and UppASD 6.0.2"}, "notes": ["These values belong to the calculated collinear order, which may well not be the real one, and another order would have others.", "The spins are turned slightly, with all the electrons free to relax, and the energy is mapped on E = −Σ J e·e over pairs of unit vectors, so a positive J favours parallel spins.", "The Curie–Weiss temperature is much rougher than an ordering temperature, and can have the wrong sign where couplings compete.", "A coupling's neighbours are the number of such pairs that an atom of its first site has, on average.", "The values leave out spin–orbit coupling.", "The remaining notes are on the crystal's structure and ground state.", "Without a U, r²SCAN can turn an insulating oxide or halide with moments into a metal.", "The magnetic orders were compared without spin–orbit coupling, which is strong on Ir, and can change which is lowest.", "r²SCAN can give a metal moments that are too large, or that the real one lacks, and can choose the wrong order."], "caution": "Some of these results are doubtful; see the notes after them.", "structure": {"cell": {"a": 4.174, "b": 7.189, "c": 5.612, "beta": 96.53}, "sites": [["Ag", "2i", 0, 0.2502, 0], ["Ca", "1g", 0.5, 0, 0.5], ["Ir", "1h", 0.5, 0.5, 0.5], ["F", "2m", 0.0252, 0, 0.2651], ["F", "2n", 0.1004, 0.5, 0.2867], ["F", "4o", 0.4205, 0.2855, 0.7083]], "relaxed_in": "r²SCAN", "starting_structure": "a calculated one from the Alexandria database"}, "values": {"curie_temperature_K": 82, "mean_field_temperature_K": 160, "curie_weiss_temperature_K": 160, "model_keeps_the_order": true, "magnon_bandwidth_meV": 190, "spin_wave_stiffness_meV_Å2": 217, "exchange_stiffness_pJ_per_m": 0.52, "mean_spins_with_what_they_induce_μB": {"Ir": 1.0}, "chief_couplings": [{"pair": "Ir–Ir", "distance_Å": 4.17, "neighbours": 2, "J_meV": 17.0}, {"pair": "Ir–Ir", "distance_Å": 5.61, "neighbours": 2, "J_meV": -0.5}, {"pair": "Ir–Ir", "distance_Å": 6.6, "neighbours": 2, "J_meV": 5.8}, {"pair": "Ir–Ir", "distance_Å": 7.19, "neighbours": 2, "J_meV": 0.8}, {"pair": "Ir–Ir", "distance_Å": 8.35, "neighbours": 2, "J_meV": -1.9}, {"pair": "Ir–Ir", "distance_Å": 9.52, "neighbours": 2, "J_meV": -1.2}]}, "ground_state": {"method": "r²SCAN", "program": "dft", "energy_above_hull_meV_per_atom": 54, "magnetic_order": "ferromagnetic", "kind_of_order_is_decided_in_this_method": false}, "notes_on_the_results": {"notes": ["An oxide or a halide without a gap is often a false metal, whose couplings can be far from the real crystal's.", "In this calculation it is a metal. The moment on Ag (0.10 μB) counts as induced, and not as a spin. Induced moments are by Hirshfeld's partitioning.", "All of one atom's couplings add up to: Ir +41.3 meV. The model fades them out between 12 and 24 Å, and each sum is of the faded ones, though the chief couplings are given whole.", "In the model this order is stable against every small turn, so no spiral, canting or other order lies lower.", "Moments this small change their size as they turn, which the model leaves out, so the temperatures may be wrong by a factor of two or more.", "The magnons are from linear spin-wave theory without anisotropy. Their stiffness is the geometric mean of three principal values that run from 130 to 490 meV Å². The higher magnons would be broadened by the electrons' spin flips. The model holds these small moments at a fixed size, so its magnons may be far off.", "The response is on a k-mesh of 576 points, with a smearing of 0.1 eV.", "A metal's distant couplings converge slowly. In our test on 142 metals of up to 16 atoms, by the force theorem, a k-mesh 1.5 times as fine, with the couplings faded out by 36 Å, changed the mean-field temperature by a median 1%. It changed those stiffnesses and magnon speeds that we would give as values by a median 3%, and one in ten by over 14%, and it reversed the order's stability against small turns in 9 of the metals.", "The remaining notes are on the crystal's structure and ground state.", "The magnetic order is undecided, since the lowest states are too close to rank with confidence.", "The ground state's Fermi level lies about 0.4 eV below a gap of about 2.1 eV, with 1 hole between them for every 12 atoms."]}, "run_times": {"this_property": ["r²SCAN single point (12 atoms, 90 k-points, spin-polarised, light settings): 15 s on 4 vCPUs (AMD EPYC).", "r²SCAN single point with exchange couplings (12 atoms, 576 k-points, spin-polarised): 8.7 min on 8 vCPUs (Intel Xeon).", "UppASD, classical Heisenberg Monte Carlo temperature scan with the model's ground state and spin waves (1 spin and 175 couplings per cell, supercells of some thousands of spins): 2.3 min on 2 vCPUs (AMD EPYC).", "Together these used 75 vCPU-minutes."]}}